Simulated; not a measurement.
{"material": "amorphous SiO₂/largely crystalline HfO₂ with an oxide layer of 75% W and 25% Y", "family": "dipole layers between amorphous silica and largely crystalline hafnia", "design": {"dopant": "Y", "codopant": "W", "share": 75}, "added_cations_1e14_per_cm2": {"W": 5.44, "Y": 1.81}, "method": "Learned potentials made this structure. NEP89 quenched the two films, and PET-MAD relaxed them, and then, with every mass set to 25 u, melted the middle of the stack at 5000 K, held it at 3200 K for 4.5 ps, cooled it to 1400 K in 9 ps and then to 100 K, and relaxed it. r²SCAN at 500 eV (PAW, Γ point, dipole correction) then relaxed it for up to 12 steps, towards 0.12 eV/Å. Atoms tagged 0 stayed where the potentials put them, and those tagged 2 moved as one body. The undoped stacks' and crystalline oxides' values were calculated beforehand in the DFT code, with the same PAW files. A threshold shift is the vacuum step of a blank, which is the same stack with a layer of HfO₂, less this stack's.", "check_against_measurements": "This method missed its check: for six elements, differences between mean shifts were 0.32 V off, where 0.25 was allowed and predicting no change gives 0.44. That supports a large change's direction, and not its size. The other quantities are unchecked. No measured shift was compared for W. Measured with Y alone, in other stacks: −0.14 V for 0.1 nm of its oxide, and −0.22 V for 0.7 nm (Zheng et al., IEEE Transactions on Electron Devices, 2022).", "limits": "There is no silicon channel, gate metal or fixed charge, and the layer was put at the interface by hand. The potentials have no explicit long-range electrostatics. PET-MAD's energies favour large dipoles more than r²SCAN's do, so it probably exaggerates differences between layers. The slab's free faces can set its gap. The melt's height is fixed by an assumed volume for each oxide, which the added thickness mostly repeats.", "note": "This is one small glass. Its step scatters from glass to glass by 0.6 to 1.2 V, depending on the layer, so only the mean of many is a prediction. A state's shares are as the DFT code divides it among the atoms, and another division would give other shares.", "zero_of_the_shifts": "The blank only adds HfO₂ to HfO₂, which should shift nothing, yet its vacuum step lies 0.26 ± 0.05 V from that of the stack with no layer, for an unknown cause. So the zero of these shifts is unsure by about that much, and those from the blank were mostly more negative than the measured ones. This layer's mean shift is negative from the blank and positive from the stack with no layer, so the calculation doesn't show which way it moves a threshold.", "threshold_shift_of_all_cells_V": {"mean": -0.235, "standard_error": 0.076, "cells": 127, "mean_from_the_stack_with_no_layer": 0.027}, "r2SCAN": {"vacuum_step_hafnia_less_silica_eV": -1.163, "slab_gap_eV": 3.541, "highest_filled_state_shares": {"Si": 0.0, "O": 0.96, "Hf": 0.04, "Y": 0.0, "W": 0.0}, "lowest_empty_state_shares": {"Si": 0.01, "O": 0.39, "Hf": 0.03, "Y": 0.01, "W": 0.56}, "threshold_shift_V": -0.77, "largest_force_left_eV_per_angstrom": 0.077, "dopants": {"W": {"effective_coordination_number": 4.25, "oxygen_bond_angstrom": 1.819, "share_of_its_oxygens_on_Si": 0.15, "share_of_its_oxygens_on_Hf": 0.42}, "Y": {"effective_coordination_number": 5.29, "oxygen_bond_angstrom": 2.243, "share_of_its_oxygens_on_Si": 0.0, "share_of_its_oxygens_on_Hf": 0.4}}, "Si_O_Si_bridges": 46, "oxygens_on_one_Si": 4, "O_O_bonds": 0}, "structure_from_the_learned_potentials": {"cell_angstrom": [10.5, 10.5, 30.0], "elements": "Si O O O O Si Si O O O Si O Si O O Si Si O Si Si O O O O O O O Si O O Si O O O O O O O Si O Si Si O O Si O Si O O O O Si O O O O Si O O O Si O O Si O O Si O O Si Si Si O Hf Hf O O O O O O O O Hf O Hf O O O O O Hf O Hf O Hf O O O O O Hf Hf O O Hf Hf O O O O O Hf Hf O O O O Hf Hf O O O O Hf Hf O O O O Hf Hf O O Hf Hf O Hf Hf O O O Hf O O O O Y O W O O O O O O W O O Y O O W W W O O O W O O O O", "tags": "00000101101101110010101010110010110000110110010101101101111000011010010022122212111111222121212112212111221211122211112212211211122222211221221111111111111111111111111111111", "positions_angstrom": [[2.89, 8.423, 5.635], [7.888, 6.806, 5.983], [8.286, 2.009, 6.961], [9.665, 8.575, 5.487], [4.387, 8.602, 5.06], [9.14, 2.792, 11.378], [6.776, 9.222, 8.516], [4.19, 3.534, 9.549], [0.532, 4.981, 12.886], [8.072, 8.752, 7.652], [9.909, 9.255, 11.434], [0.075, 5.583, 10.344], [1.938, 3.24, 6.702], [7.075, 0.069, 9.354], [5.018, 5.431, 14.589], [9.078, 5.287, 9.756], [1.843, 8.073, 8.176], [3.144, 2.26, 6.222], [7.54, 7.63, 10.708], [1.388, 6.0, 6.177], [5.934, 2.065, 10.467], [4.971, 0.527, 5.47], [0.543, 8.229, 11.942], [1.742, 9.541, 5.278], [8.676, 3.78, 10.186], [8.966, 5.626, 8.171], [6.42, 8.081, 9.618], [10.128, 4.114, 13.905], [0.643, 9.047, 7.635], [0.4, 2.81, 6.398], [0.593, 1.236, 9.906], [2.182, 4.626, 5.939], [3.068, 9.002, 12.082], [9.084, 3.354, 12.9], [7.006, 9.18, 5.225], [5.868, 2.868, 5.914], [1.496, 6.551, 7.708], [10.315, 5.756, 5.879], [2.027, 8.001, 11.331], [8.882, 8.515, 10.413], [8.16, 8.385, 6.058], [6.911, 0.824, 10.77], [8.298, 1.444, 11.255], [10.125, 0.452, 6.007], [8.85, 5.644, 6.548], [2.203, 1.552, 9.84], [0.329, 9.528, 6.097], [2.117, 8.254, 9.734], [4.987, 1.571, 7.973], [0.13, 2.373, 10.96], [2.312, 6.443, 11.605], [9.874, 1.693, 6.979], [0.247, 10.333, 10.586], [6.456, 10.378, 11.998], [2.157, 7.042, 5.2], [7.088, 7.902, 12.239], [7.394, 9.368, 12.886], [2.148, 4.009, 10.954], [7.92, 6.097, 10.535], [5.635, 9.435, 7.39], [4.702, 1.822, 6.381], [6.578, 3.609, 8.276], [3.113, 8.473, 7.252], [1.233, 5.24, 11.457], [8.812, 5.916, 20.684], [1.97, 3.516, 8.287], [2.634, 3.137, 9.695], [10.328, 1.296, 8.464], [8.047, 4.34, 6.084], [5.466, 2.698, 9.052], [7.188, 3.207, 6.806], [5.518, 9.542, 5.776], [3.501, 2.034, 23.113], [10.5, 0.564, 24.506], [6.914, 2.489, 16.499], [6.996, 2.034, 23.117], [5.245, 4.521, 24.883], [5.251, 6.962, 24.934], [5.121, 8.624, 21.243], [5.252, 9.771, 24.879], [3.365, 8.734, 19.164], [1.987, 2.07, 17.349], [8.795, 0.671, 21.129], [3.477, 10.03, 20.796], [5.289, 3.393, 21.256], [10.421, 4.661, 20.851], [10.497, 4.562, 22.926], [10.495, 7.285, 23.12], [0.005, 9.813, 22.922], [1.758, 0.725, 20.958], [1.753, 9.768, 24.877], [5.184, 7.315, 19.546], [3.498, 4.562, 22.927], [3.613, 4.657, 20.839], [10.498, 2.037, 23.12], [7.04, 4.807, 20.692], [1.782, 8.672, 21.228], [3.498, 7.283, 23.123], [8.746, 4.521, 24.881], [6.904, 6.216, 19.142], [7.003, 7.281, 23.114], [1.736, 2.128, 19.414], [8.535, 7.491, 19.295], [3.295, 6.348, 19.772], [1.752, 1.71, 24.929], [3.501, 0.564, 24.504], [5.296, 2.088, 19.55], [8.744, 6.966, 24.94], [8.732, 8.636, 21.135], [6.844, 8.653, 19.395], [8.722, 3.379, 21.263], [3.504, 9.808, 22.922], [6.999, 5.815, 24.51], [8.747, 3.151, 23.408], [7.11, 0.907, 19.271], [8.388, 8.539, 17.36], [3.531, 0.819, 19.137], [0.069, 8.486, 19.307], [6.997, 0.566, 24.508], [8.748, 8.401, 23.405], [5.244, 0.664, 21.017], [1.746, 4.518, 24.882], [8.752, 9.774, 24.873], [6.691, 4.573, 16.702], [8.788, 2.05, 19.634], [1.748, 8.399, 23.405], [7.018, 3.371, 19.282], [3.542, 3.329, 19.382], [10.499, 3.387, 19.322], [5.246, 1.714, 24.936], [5.247, 3.154, 23.408], [5.251, 8.399, 23.406], [1.742, 6.96, 24.935], [6.999, 9.811, 22.925], [10.494, 5.814, 24.511], [7.006, 10.052, 20.818], [1.767, 3.581, 21.247], [1.749, 3.152, 23.406], [3.495, 5.813, 24.513], [5.31, 1.904, 17.46], [8.746, 1.714, 24.935], [7.0, 4.559, 22.926], [0.021, 9.995, 20.765], [7.035, 9.436, 14.434], [4.742, 6.755, 17.523], [8.981, 9.711, 12.686], [6.335, 2.586, 14.703], [4.56, 3.236, 13.765], [0.336, 3.256, 15.086], [2.409, 3.501, 15.98], [1.065, 4.609, 17.043], [7.707, 0.541, 16.413], [2.641, 4.178, 14.331], [3.718, 4.383, 16.712], [5.567, 9.512, 17.028], [3.924, 1.364, 12.68], [1.801, 7.558, 19.271], [1.371, 0.407, 13.436], [5.323, 5.88, 21.012], [3.696, 0.512, 16.907], [6.725, 7.283, 15.795], [3.474, 2.059, 15.323], [7.159, 9.326, 16.321], [9.8, 4.542, 16.718], [5.64, 5.926, 16.184], [3.546, 9.895, 14.892], [8.893, 3.038, 17.198], [1.697, 7.264, 17.605], [3.011, 10.45, 13.291], [0.947, 6.136, 20.124], [10.452, 0.869, 19.21], [9.298, 5.112, 14.997], [9.282, 5.857, 17.763]]}, "structure_after_r2SCAN": {"cell_angstrom": [10.5, 10.5, 30.0], "elements": "Si O O O O Si Si O O O Si O Si O O Si Si O Si Si O O O O O O O Si O O Si O O O O O O O Si O Si Si O O Si O Si O O O O Si O O O O Si O O O Si O O Si O O Si O O Si Si Si O Hf Hf O O O O O O O O Hf O Hf O O O O O Hf O Hf O Hf O O O O O Hf Hf O O Hf Hf O O O O O Hf Hf O O O O Hf Hf O O O O Hf Hf O O O O Hf Hf O O Hf Hf O Hf Hf O O O Hf O O O O Y O W O O O O O O W O O Y O O W W W O O O W O O O O", "tags": "00000101101101110010101010110010110000110110010101101101111000011010010022122212111111222121212112212111221211122211112212211211122222211221221111111111111111111111111111111", "positions_angstrom": [[2.89, 8.423, 5.635], [7.888, 6.806, 5.983], [8.286, 2.009, 6.961], [9.665, 8.575, 5.487], [4.387, 8.602, 5.06], [9.141, 2.757, 11.325], [6.776, 9.222, 8.516], [4.18, 3.526, 9.55], [0.479, 5.034, 12.83], [8.072, 8.752, 7.652], [9.924, 9.194, 11.385], [0.085, 5.572, 10.3], [1.938, 3.24, 6.702], [7.088, 0.073, 9.326], [4.926, 5.404, 14.362], [9.089, 5.25, 9.736], [1.843, 8.073, 8.176], [3.144, 2.26, 6.222], [7.554, 7.564, 10.671], [1.388, 6.0, 6.177], [5.939, 2.066, 10.452], [4.971, 0.527, 5.47], [0.573, 8.205, 11.928], [1.742, 9.541, 5.278], [8.727, 3.716, 10.091], [8.966, 5.626, 8.171], [6.438, 8.053, 9.592], [10.08, 4.128, 13.813], [0.643, 9.047, 7.635], [0.4, 2.81, 6.398], [0.596, 1.197, 9.896], [2.182, 4.626, 5.939], [3.118, 8.977, 12.002], [9.032, 3.392, 12.807], [7.006, 9.18, 5.225], [5.868, 2.868, 5.914], [1.496, 6.551, 7.708], [10.315, 5.756, 5.879], [2.05, 7.974, 11.31], [8.921, 8.406, 10.376], [8.16, 8.385, 6.058], [6.903, 0.816, 10.742], [8.286, 1.42, 11.241], [10.125, 0.452, 6.007], [8.85, 5.644, 6.548], [2.204, 1.523, 9.814], [0.329, 9.528, 6.097], [2.122, 8.254, 9.721], [4.987, 1.571, 7.973], [0.137, 2.307, 10.978], [2.336, 6.414, 11.551], [9.874, 1.693, 6.979], [0.235, 10.274, 10.518], [6.437, 10.325, 11.918], [2.157, 7.042, 5.2], [7.092, 7.851, 12.194], [7.386, 9.331, 12.802], [2.127, 3.97, 10.953], [7.907, 6.018, 10.524], [5.635, 9.435, 7.39], [4.702, 1.822, 6.381], [6.578, 3.609, 8.276], [3.113, 8.473, 7.252], [1.232, 5.232, 11.422], [8.645, 5.81, 20.459], [1.97, 3.516, 8.287], [2.626, 3.11, 9.69], [10.328, 1.296, 8.464], [8.047, 4.34, 6.084], [5.462, 2.702, 9.047], [7.188, 3.207, 6.806], [5.518, 9.542, 5.776], [3.345, 1.924, 22.83], [10.344, 0.454, 24.223], [6.787, 2.478, 16.341], [6.84, 1.923, 22.834], [5.089, 4.411, 24.6], [5.095, 6.852, 24.651], [4.95, 8.516, 20.962], [5.096, 9.66, 24.596], [3.192, 8.655, 18.87], [1.881, 1.961, 17.095], [8.652, 0.565, 20.843], [3.328, 9.925, 20.53], [5.143, 3.296, 20.974], [10.261, 4.569, 20.567], [10.341, 4.452, 22.643], [10.339, 7.175, 22.838], [-0.15, 9.703, 22.639], [1.61, 0.635, 20.694], [1.597, 9.658, 24.594], [5.037, 7.213, 19.274], [3.342, 4.452, 22.644], [3.456, 4.566, 20.563], [10.342, 1.926, 22.837], [6.884, 4.695, 20.402], [1.632, 8.569, 20.953], [3.343, 7.173, 22.84], [8.59, 4.411, 24.598], [6.765, 6.122, 18.874], [6.847, 7.171, 22.832], [1.596, 2.044, 19.149], [8.399, 7.39, 19.074], [3.129, 6.276, 19.536], [1.597, 1.599, 24.646], [3.345, 0.453, 24.221], [5.134, 1.984, 19.302], [8.588, 6.856, 24.658], [8.599, 8.535, 20.876], [6.7, 8.547, 19.153], [8.572, 3.263, 20.967], [3.349, 9.698, 22.639], [6.843, 5.705, 24.227], [8.591, 3.041, 23.125], [6.945, 0.815, 19.03], [8.321, 8.469, 17.178], [3.387, 0.737, 18.902], [-0.059, 8.421, 19.036], [6.842, 0.456, 24.226], [8.592, 8.291, 23.122], [5.09, 0.56, 20.77], [1.59, 4.408, 24.599], [8.596, 9.664, 24.591], [6.599, 4.555, 16.478], [8.641, 1.943, 19.347], [1.592, 8.289, 23.122], [6.862, 3.276, 18.961], [3.396, 3.251, 19.109], [10.336, 3.335, 18.996], [5.09, 1.604, 24.653], [5.092, 3.043, 23.125], [5.096, 8.289, 23.124], [1.586, 6.85, 24.652], [6.843, 9.701, 22.642], [10.338, 5.704, 24.228], [6.852, 9.957, 20.555], [1.602, 3.481, 20.95], [1.593, 3.041, 23.123], [3.34, 5.703, 24.23], [5.158, 1.832, 17.222], [8.59, 1.604, 24.652], [6.844, 4.449, 22.644], [-0.118, 9.913, 20.497], [6.996, 9.454, 14.329], [4.58, 6.668, 17.269], [8.973, 9.667, 12.609], [6.244, 2.546, 14.536], [4.508, 3.214, 13.55], [0.293, 3.19, 14.919], [2.323, 3.389, 15.736], [1.04, 4.518, 16.882], [7.597, 0.524, 16.34], [2.567, 4.096, 14.1], [3.652, 4.237, 16.471], [5.468, 9.452, 16.873], [3.947, 1.334, 12.46], [1.646, 7.472, 18.992], [1.372, 0.378, 13.236], [5.172, 5.767, 20.719], [3.581, 0.417, 16.679], [6.617, 7.278, 15.601], [3.344, 1.932, 15.04], [7.081, 9.309, 16.2], [9.766, 4.457, 16.632], [5.552, 5.905, 15.948], [3.544, 9.806, 14.723], [8.797, 2.948, 16.969], [1.537, 7.169, 17.326], [3.025, 10.459, 13.152], [0.763, 6.049, 19.824], [10.318, 0.797, 18.945], [9.272, 5.088, 14.93], [9.209, 5.771, 17.65]]}, "run_times": ["melt and quench of 2 cells with the learned potential PET-MAD, 64 runs (173 atoms): 2,105 to 6,368 s each on 4 vCPUs (AMD EPYC, Intel Xeon).", "r²SCAN relaxation, 128 runs (173 atoms): 142 to 796 s each on 16 vCPUs (AMD EPYC, Intel Xeon).", "HSE06 single point, 4 runs (173 atoms): 520 to 941 s each on 16 vCPUs (AMD EPYC, Intel Xeon)."]}